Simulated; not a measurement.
{"formula": "Cs2TaTe3O12", "space_group": "R-3m", "property": "relaxed structure and formation energy", "method": {"name": "r²SCAN", "program": "our DFT code", "known_error": "On oxides and halides in our tests, it missed measured formation enthalpies by 0.07 eV per atom and volumes by 1% on average. Its competing phases and elements may have used any of our builds. Put on one zero, their energies agreed within 0.13 meV per atom in nine of ten, but about one magnetic run in fifty ended in another state."}, "notes": ["A learned potential took the relaxation's first steps, and DFT finished it. No distortion of lower symmetry was looked for, except any that an order of spins or orbitals brings, so the crystal may be unstable against one.", "The values with spin–orbit coupling rest on a further run, with no atom moved. All the others leave it out. In our tests on six compounds, our DFT code and VASP differed by 0.01 eV per atom on average in the coupling's effect on the formation energy.", "The hull is built from a list of measured and predicted phases of these elements, in the same method. Most of those were relaxed by a learned potential and then loosely by DFT, which in a few left the potential's cell as it was.", "In our tests the cohesive energies of 22 transition metals missed by 0.4 eV per atom on average, and a compound carries its elements' errors in proportion.", "The states at the Fermi level are averaged over about 0.1 eV.", "A label such as O1 counts that element's sites, in the structure's order.", "The formation energy is relative to bcc Cs, bcc Ta, trigonal Te and O₂ molecules.", "Our list of phases has no other structure of this formula, so none was compared."], "caution": "Some of these results are doubtful; see the notes after them.", "values": {"formation_energy_eV_per_atom": -1.711, "energy_above_hull_meV_per_atom": 19, "cohesive_energy_eV_per_atom": 4.5, "band_gap_eV": 0.0, "states_at_fermi_level_per_eV_per_atom": 0.15, "unenhanced_sommerfeld_coefficient_mJ_per_K2_per_mol_of_atoms": 0.36, "density_g_per_cm3": 6.09, "volume_Å3_per_atom": 15.47, "magnetic_order": "none", "formation_energy_with_spin_orbit_eV_per_atom": -1.698, "band_gap_with_spin_orbit_eV": 0.0, "states_at_fermi_level_with_spin_orbit_per_eV_per_atom": 0.15, "dimensions_of_bonding": 3, "is_polar": false, "nearest_neighbours_Å": {"Te–O": 1.93, "Ta–O": 1.98, "Cs–O": 3.19}, "neighbours": {"Cs": "18 O (6 at 3.19 to 3.20 and 12 at 3.69 to 3.73 Å)", "Ta": "6 O at 1.98 Å [TaO₆ octahedron]", "Te": "6 O (2 at 1.93 and 4 at 1.96 Å) [TeO₆ octahedron]", "O1": "1 Te at 1.93 Å, 1 Ta at 1.98 Å (Te–O–Ta 139°) and 3 Cs (1 at 3.19 and 2 at 3.72 Å)", "O2": "2 Te at 1.96 Å (138° apart) and 3 Cs (1 at 3.20, 1 at 3.69 and 1 at 3.73 Å)"}, "lowest_mixture_of_other_formulas": [{"formula": "CsTe2O6", "space_group": "R-3m", "share_of_atoms": 0.5, "formation_energy_eV_per_atom": -1.29, "structure_is_from": "the Materials Project"}, {"formula": "CsTaTeO6", "space_group": "Imma", "share_of_atoms": 0.5, "formation_energy_eV_per_atom": -2.17, "structure_is_from": "our own calculations"}], "energy_above_that_mixture_meV_per_atom": 19}, "structure": {"cell": {"a": 7.326, "c": 17.978}, "sites": [["Cs", "6c", 0, 0, 0.3731], ["Ta", "3a", 0, 0, 0], ["Te", "9d", 0.5, 0, 0.5], ["O", "18h", 0.1284, 0.8716, 0.9375], ["O", "18h", 0.1291, 0.8709, 0.1893]], "relaxed_in": "r²SCAN", "before_relaxation": {"source": "a calculated one from the Alexandria database", "space_group": "R-3m", "cell": {"a": 7.414, "c": 18.19}, "sites": [["Cs", "6c", 0, 0, 0.3729], ["Ta", "3a", 0, 0, 0], ["Te", "9d", 0.5, 0, 0.5], ["O", "18h", 0.1279, 0.8721, 0.9377], ["O", "18h", 0.1302, 0.8698, 0.1903]]}}, "notes_on_the_results": {"notes": ["Through its 6 O, Ta shares corners with 6 Te. Through its 6 O, Te shares corners with 2 Ta and 4 Te (Te–O–Te 138°). That count leaves out Cs.", "The relaxed crystal is itself among the listed phases, one from Alexandria.", "No lower state came from starting with parallel spins.", "Its Fermi level lies about 1.1 eV above a gap of about 1.7 eV, with 1 electron between them for every 18 atoms.", "By the formula's charges, its Te has a partly filled s shell, so in the real crystal those ions may split into two valences and open a gap. In our tests BaBiO₃, SrBiO₃ and BiO₂ were metals with one Bi site, but had gaps in lower forms with two."]}, "run_times": {"relaxation_and_ground_state": ["The learned potential PET-MAD, first guess at the structure, which DFT may not use (18 atoms): 12 s on 4 vCPUs (AMD EPYC).", "Our DFT code, r²SCAN single point, 3 runs (18 atoms): from 10 s (5×5×5 k-mesh, light settings) to 22 s (50 k-points, spin-polarised) on 4 vCPUs, summing to 50 s.", "Our DFT code, r²SCAN single point, 2 runs (18 atoms, 5×5×5 k-mesh, spin-polarised, light settings): 6 to 8 s each on 16 vCPUs (Intel Xeon).", "Our DFT code, r²SCAN relaxation (18 atoms, 5×5×5 k-mesh, 4 steps): 18 s on 4 vCPUs (Intel Xeon Platinum 8488C).", "Our DFT code, r²SCAN single point with band energies (18 atoms, 196 k-points, bands at 101 k-points): 39 s on 4 vCPUs (Intel Xeon 6975P-C).", "Our DFT code, r²SCAN single point with density of states (18 atoms, 4×4×4 k-mesh, 8×8×8 k-mesh for the density of states): 66 s on 4 vCPUs (AMD EPYC 7R43).", "Our DFT code, r²SCAN+SOC single point with density of states (18 atoms, 4×4×4 k-mesh, 8×8×8 k-mesh for the density of states): 51 s on 4 vCPUs (AMD EPYC 9R45).", "Together these used 19 vCPU-minutes."]}}